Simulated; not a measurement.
{"formula": "Cu2In2SeS3", "space_group": "C2", "property": "point defect", "of": {"defect": "S on Se's site"}, "method": {"name": "r²SCAN supercell at one k-point, searched from several starting structures in PBEsol, corrected for its size, and set against HSE06's band edges", "program": "VASP 6.6.1, with our DFT code for the band edges and the permittivity, and pydefect 0.10.1 for the correction", "known_error": "This sort of defect wasn't checked systematically, but donors' levels deeper than 0.1 eV were 0.4 eV from measured ones on average, and anion vacancies' 0.6 eV; formation energies were 0.5 eV off for Schottky and Frenkel pairs, nearly all in halides, and a like calculation of neutral oxygen vacancies was 0.8 eV off."}, "notes": ["Charges from +2 to −2 were calculated, in a supercell of 48 atoms whose images lie 10.5 Å apart. There, at one mean-value k-point, away from Γ, VASP relaxed 13 defect structures with PBEsol, and then, with r²SCAN, the best at each charge that the defect held. A relaxation stops, often at its first step in the second functional, once it is predicted to gain under 4 meV more in the first or 8 meV in the second, and that gain is counted. One that runs out of steps may have up to 50 meV left. The size correction (after Kumagai and Oba) uses a static permittivity of 11.1 to 11.9 by axis, from our DFT code's perturbation theory with r²SCAN. That functional gives this crystal a direct gap of only 0.29 eV, so the permittivity is a rough one, from a coarse k-mesh that avoids the points of high symmetry.", "An electron that might trap itself beside it wasn't sought. Only the nearest neighbours are listed, so longer bonds may be left out.", "The remaining notes are on the crystal's structure and ground state.", "r²SCAN puts Cu's and Ag's filled d levels too high, so such a compound's gap is typically 0.6 to 1.1 eV too narrow, and can close."], "structure": {"cell": {"a": 12.565, "b": 5.593, "c": 5.586, "beta": 116.28}, "sites": [["Cu", "4c", 0.1324, 0, 0.3984], ["In", "4c", 0.1263, 0.4805, 0.8717], ["Se", "2a", 0, 0.7727, 0], ["S", "2b", 0, 0.2086, 0.5], ["S", "4c", 0.25, 0.7368, 0.7243]], "relaxed_in": "r²SCAN", "starting_structure": "a calculated one from the Open Quantum Materials Database"}, "values": {"host_band_gap_eV": 1.09, "stable_charges": [0], "transition_levels": [], "formation_energy_with_fermi_level_at_valence_band_top_eV": {"0": -0.01}, "formation_energy_with_fermi_level_in_mid_gap_eV": -0.01, "growth_for_these_energies": {"favours_the_defect": "most", "chemical_potentials_from_elements_at_0_K_eV": {"S": -0.16, "Se": 0.0}, "in_equilibrium_with": ["solid CuInS₂ from the Materials Project"]}}, "ground_state": {"method": "r²SCAN", "program": "our DFT code", "energy_above_hull_meV_per_atom": 3, "magnetic_order": "none"}, "notes_on_the_results": {"notes": ["Aligned by the mean electrostatic potential, HSE06's valence-band top lies 0.66 eV below r²SCAN's, and its conduction-band bottom 0.12 eV above r²SCAN's, whose gap is 0.30 eV with the supercell's settings. Unless it is said below, a deep level stays put while those edges move, so its depth changes by that edge's shift.", "The defect is neutral at every Fermi level, with no level in the gap.", "At a charge of 0, it has 2 Cu at 2.33 Å and 2 In at 2.50 Å, where Se had 2 Cu at 2.46 Å and 2 In at 2.59 Å.", "These energies put the crystal 3 meV per atom above its competing phases of other formulas, which is within the functional's error, so it is taken as level with them, which narrows the chemical potentials' range or fixes them.", "When neutral it costs about nothing, so it mixes freely with the host."]}, "run_times": {"this_property": ["Our DFT code, r²SCAN single point (8 atoms, 48 k-points): 8 s on 4 vCPUs (AMD EPYC).", "Our DFT code, HSE06 single point (8 atoms, 100 k-points): 77 s on 16 vCPUs (AMD EPYC).", "Our DFT code, r²SCAN single point with band energies (8 atoms, 135 k-points, bands at 4 k-points): 17 s on 4 vCPUs (AMD EPYC).", "Our DFT code, r²SCAN DFPT permittivity and Born charges with their ground state (8 atoms, 48 k-points): 1.9 min on 16 vCPUs (AMD EPYC).", "Our DFT code, r²SCAN DFPT Γ-point phonons with their ground state (8 atoms, 48 k-points): 12 min on 16 vCPUs (AMD EPYC).", "pydefect, finite-size charge corrections, 12 runs: 1 to 3 s each on 4 vCPUs (AMD EPYC), summing to 24 s.", "Its runs, timed or not, include those on the perfect crystal, and any on an element, but not those behind its hull of competing phases."]}}